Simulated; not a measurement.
{"formula": "(Cl3)(AsF6)", "space_group": "P2_1/c", "property": "electric field gradients and quadrupole couplings", "method": {"name": "r²SCAN+rVV10", "program": "dft", "known_error": "In our tests on 74 crystals, 83 quadrupole couplings of various elements lay typically 10% from the measured ones, and within 25% four times in five, though small ones can be far off."}, "notes": ["The gradients are for atoms at rest. Vzz is the tensor's principal value of largest size. A coupling is the size of eQVzz/h, for the isotope's tabulated quadrupole moment Q (Stone, IAEA, INDC(NDS)-0833, 2021). A site's number counts its element's sites in the structure's order.", "The remaining notes are on the crystal's structure and ground state.", "In a crystal of molecules, the gap in r²SCAN+rVV10 was typically 35 to 45% narrower than by G₀W₀ in our tests."], "caution": "Some of these results are doubtful; see the notes after them.", "values": {"sites": {"As": {"Vzz_1e21_V_per_m2": -0.63, "asymmetry": 0.82, "isotope": "75As", "quadrupole_coupling_size_MHz": 4.74, "highest_NQR_line_MHz": 2.62}, "Cl1": {"Vzz_1e21_V_per_m2": 59.7, "asymmetry": 0.16, "Vzz_axis": "towards a neighbouring Cl", "isotope": "35Cl", "quadrupole_coupling_size_MHz": 118, "highest_NQR_line_MHz": 59.2}, "Cl2": {"Vzz_1e21_V_per_m2": 60.8, "asymmetry": 0.15, "Vzz_axis": "towards a neighbouring Cl", "isotope": "35Cl", "quadrupole_coupling_size_MHz": 120, "highest_NQR_line_MHz": 60.2}, "Cl3": {"Vzz_1e21_V_per_m2": -50.8, "asymmetry": 0.41, "Vzz_axis": "at 90° to its shortest bond (to Cl)", "isotope": "35Cl", "quadrupole_coupling_size_MHz": 100, "highest_NQR_line_MHz": 51.5}, "F1": {"Vzz_1e21_V_per_m2": 18.2, "asymmetry": 0.2}, "F2": {"Vzz_1e21_V_per_m2": 18.4, "asymmetry": 0.21}, "F3": {"Vzz_1e21_V_per_m2": 19.6, "asymmetry": 0.08}, "F4": {"Vzz_1e21_V_per_m2": 20.3, "asymmetry": 0.02}, "F5": {"Vzz_1e21_V_per_m2": 19.8, "asymmetry": 0.03}, "F6": {"Vzz_1e21_V_per_m2": 19.2, "asymmetry": 0.1}}}, "structure": {"cell": {"a": 7.02, "b": 10.661, "c": 11.118, "beta": 125.1}, "sites": [["As", "4e", 0.1383, 0.213, 0.3217], ["Cl", "4e", 0.2469, 0.5921, 0.5576], ["Cl", "4e", 0.301, 0.535, 0.1646], ["Cl", "4e", 0.4317, 0.5792, 0.7762], ["F", "4e", 0.0089, 0.5813, 0.2896], ["F", "4e", -0.0166, 0.6789, 0.0808], ["F", "4e", 0.103, 0.6953, 0.7992], ["F", "4e", 0.2821, 0.1607, 0.9348], ["F", "4e", 0.2562, 0.2608, 0.7241], ["F", "4e", 0.3718, 0.1149, 0.4425]], "relaxed_in": "r²SCAN+rVV10", "starting_structure": "a calculated one from the Materials Cloud three-dimensional crystals database, as copied in the data set Massive Atomic Diversity"}, "ground_state": {"method": "r²SCAN+rVV10", "program": "dft", "energy_above_hull_meV_per_atom": 0, "magnetic_order": "none"}, "notes_on_the_results": {"notes": ["By Löwdin's projections, Cl1's p orbital along the axis of Vzz holds 0.98 electrons, and the two across it 1.94 each on average; Cl2's p orbital along the axis of Vzz holds 0.97 electrons, and the two across it 1.95 each on average; Cl3's p orbital along the axis of Vzz holds 1.98 electrons, and the two across it 1.23 each on average. These counts move charge from anions to cations, so they compare only between sites with like neighbours, and to about 0.03 electron. In our tests such counts followed large changes of a gradient, but not always those of about 10%.", "Where the asymmetry is near 1, Vzz's sign and axis say little.", "The remaining notes are on the crystal's structure and ground state.", "The crystal's relaxation moved far from the starting structure."]}, "run_times": {"this_property": ["r²SCAN+rVV10 single point with electric field gradients (40 atoms, 60 k-points): 16 s on 16 vCPUs (AMD EPYC).", "r²SCAN+rVV10 single point (40 atoms, 60 k-points): 29 s on 16 vCPUs (AMD EPYC).", "Together these used 12 vCPU-minutes."]}}